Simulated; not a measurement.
{"material": "amorphous B₆₃Si₃₇ oxide", "family": "silicate glasses and oxynitrides", "design": {"base": "B", "second": "Si", "second_percent": 37, "third": null, "third_percent": 0, "fourth": null, "fourth_percent": 0, "nitrogen": 0}, "nominal_atomic_percent": {"B": 23.46, "O": 62.76, "Si": 13.78}, "method": "One cell of this glass, which learned potentials quenched from the melt and DFT then relaxed. One cell's values scatter about the glass's. Springs kept the hot anions from pairing. So fast a quench leaves more disorder than a real glass has, and the composition may really crystallise or unmix. VASP then calculated the cells in r²SCAN+rVV10 at one k-point, without spin. A cell counts as relaxed if no force is over 0.15 eV/Å. A learned potential proposes how the ions follow a strain or a field, and directions in which it slides are pinned. That can leave one cell's modulus a fifth too high. The moduli are Voigt's averages, an upper bound. Neighbours are counted within 1.32 times the cation's usual distance to its three nearest anions, and their means are over the cations. The mean bond length averages each kind of bond's median. The formation energy is from the elements' crystals and molecules, whose runs had their own cutoff and k-meshes, with no correction. The electrons' responses are plain r²SCAN's. The spectrum is of independent electrons on a finer mesh, with the empty bands raised by HSE06's shift. Tauc's line is fitted where α is 30,000 to 200,000 per cm, and no gap is given where it ends well below the cells' lowest transitions. The index is at 633 nm, from ε∞ in a finite field, with that spectrum's dispersion.", "check_against_measurements": {"summary": "Against measurements on dense films and bulk glasses of oxides and oxynitrides, this method's mean error, and its root-mean-square error in a change, were: density 1% low and 5% (45 cases); Young's modulus 18% low and 21% (29 cases); index 1% high and 3% (34 cases); dielectric constant κ 3% low and 37% (76 cases); Tauc gap 13% low and 23% (31 cases, and 1 with no value). Over amorphous materials of all sorts, they were 1% high and 2% for 50 bond lengths, and 1% high and 13% for 53 coordination numbers. No formation energy or thermal conductivity was compared.", "properties": {"density": {"bar": "met", "least_change_taken_as_resolved": "12%"}, "Young's modulus": {"bar": "missed, with an error in a change of 21% (23% among films), against a bar of 11% and 64% for predicting no change", "least_change_taken_as_resolved": "26%"}, "refractive index": {"bar": "missed, with an error in a change of 4.1% among films, against a bar of 3.5% and 19% for predicting no change", "least_change_taken_as_resolved": "7%"}, "dielectric constant κ": {"bar": "missed, with an error in a change of 37% (45% among films), against a bar of 15% and 90% for predicting no change", "least_change_taken_as_resolved": "57%"}, "Tauc gap": {"bar": "missed, with an error in a change of 23%, against a bar of 9% and 39% for predicting no change", "least_change_taken_as_resolved": "26%"}, "mean bond length": {"bar": "missed, with an error in a change of 2.7% among films, against a bar of 2% and 22% for predicting no change", "least_change_taken_as_resolved": "4%"}, "mean coordination number": {"bar": "missed, with an error in a change of 13% (15% among films), against a bar of 10% and 69% for predicting no change", "least_change_taken_as_resolved": "17%"}}}, "atoms_in_the_cell": {"B": 24, "O": 64, "Si": 14}, "density_g_per_cm3": 2.126, "youngs_modulus_gpa": 38.52, "mean_coordination": 3.368, "mean_bond_length_angstrom": 1.477, "formation_energy_ev_per_atom": -2.709, "static_dielectric_constant": 4.451, "refractive_index": 1.489, "tauc_gap_ev": 8.227, "bulk_modulus_gpa": 22.685, "shear_modulus_gpa": 15.826, "electronic_dielectric_constant": 2.195, "hse06_gap_between_levels_at_gamma_ev": 7.623, "failures": [], "structure_from_the_learned_potential": {"cubic_cell_side_angstrom": 10.957, "positions_angstrom": {"B": [[2.283, 2.551, 1.797], [9.64, 5.968, 9.711], [10.416, 7.509, 6.56], [2.626, 2.221, 10.45], [3.818, 2.22, 8.188], [7.416, 4.96, 9.737], [1.348, 9.812, 5.44], [2.298, 5.289, 6.44], [8.963, 3.092, 3.379], [6.975, 1.376, 10.21], [3.837, 9.379, 1.177], [5.277, 9.513, 6.738], [8.947, 7.999, 10.895], [6.436, 6.301, 3.365], [1.897, 3.615, 4.745], [0.331, 2.517, 3.233], [6.443, 7.738, 10.65], [10.006, 1.381, 7.632], [7.303, 10.409, 5.556], [5.88, 10.082, 2.503], [5.014, 6.349, 1.183], [3.82, 4.442, 1.914], [5.706, 3.941, 3.577], [7.826, 8.392, 3.264]], "O": [[10.207, 7.405, 5.219], [1.321, 2.526, 10.161], [2.96, 6.432, 6.739], [0.527, 9.769, 1.434], [2.605, 3.835, 2.134], [0.332, 9.681, 4.537], [4.482, 0.763, 5.341], [5.153, 9.554, 1.476], [1.677, 7.679, 0.32], [0.674, 7.663, 2.924], [0.236, 6.6, 7.18], [0.925, 9.698, 9.819], [8.382, 5.738, 9.174], [2.325, 4.849, 5.153], [9.978, 2.219, 3.062], [2.983, 1.937, 0.783], [10.213, 2.226, 8.682], [3.444, 9.494, 10.818], [8.718, 3.563, 4.613], [7.959, 10.019, 8.348], [6.973, 9.427, 2.988], [6.295, 5.1, 4.016], [4.931, 2.789, 7.616], [5.62, 6.685, 2.347], [4.937, 3.888, 2.453], [7.557, 4.526, 0.075], [9.87, 4.417, 6.832], [5.525, 0.365, 2.98], [7.438, 7.158, 3.73], [9.374, 9.284, 10.891], [9.849, 8.426, 7.399], [1.593, 4.529, 7.389], [3.636, 2.292, 9.537], [7.46, 1.887, 0.414], [4.25, 8.655, 6.558], [6.344, 4.576, 8.985], [9.809, 3.156, 0.173], [1.953, 0.064, 5.518], [9.499, 1.864, 6.47], [6.203, 8.534, 9.585], [3.896, 5.551, 1.146], [5.881, 2.778, 4.262], [8.183, 3.517, 2.337], [2.958, 8.972, 2.168], [1.232, 1.927, 2.385], [10.426, 0.683, 10.831], [0.679, 3.468, 4.157], [8.59, 10.051, 5.809], [9.17, 8.666, 3.166], [7.084, 0.693, 5.065], [5.374, 10.285, 7.881], [2.937, 1.546, 7.399], [7.388, 3.438, 6.841], [10.69, 5.203, 9.275], [9.839, 7.004, 10.561], [6.45, 0.124, 10.217], [10.26, 0.038, 7.718], [7.076, 2.058, 9.022], [2.67, 8.125, 8.689], [7.665, 7.667, 0.306], [2.702, 2.542, 4.947], [1.69, 8.749, 6.248], [5.414, 6.897, 0.013], [6.281, 9.521, 5.812]], "Si": [[8.285, 3.246, 0.743], [1.452, 8.46, 1.749], [0.092, 5.086, 7.694], [9.168, 9.868, 7.303], [10.788, 10.091, 0.007], [6.494, 10.002, 9.019], [3.014, 1.223, 5.811], [10.709, 2.144, 10.228], [10.544, 8.347, 3.956], [8.864, 3.334, 6.194], [5.707, 1.185, 4.369], [6.413, 3.221, 8.099], [2.192, 8.709, 10.099], [2.874, 7.998, 7.09]]}}, "structure_relaxed_by_dft": {"cubic_cell_side_angstrom": 10.94, "positions_angstrom": {"B": [[2.273, 2.518, 1.818], [9.642, 5.961, 9.701], [10.405, 7.496, 6.554], [2.625, 2.212, 10.449], [3.805, 2.208, 8.178], [7.398, 4.965, 9.716], [1.334, 9.8, 5.416], [2.313, 5.288, 6.413], [8.936, 3.095, 3.384], [6.955, 1.378, 10.21], [3.843, 9.369, 1.161], [5.268, 9.516, 6.718], [8.925, 7.991, 10.887], [6.416, 6.297, 3.372], [1.903, 3.6, 4.734], [0.313, 2.481, 3.248], [6.423, 7.728, 10.625], [10.007, 1.378, 7.618], [7.308, 10.386, 5.543], [5.884, 10.079, 2.489], [4.995, 6.335, 1.174], [3.807, 4.42, 1.922], [5.697, 3.932, 3.577], [7.814, 8.381, 3.256]], "O": [[10.188, 7.401, 5.212], [1.32, 2.545, 10.174], [2.967, 6.437, 6.704], [0.528, 9.742, 1.436], [2.598, 3.805, 2.158], [0.322, 9.667, 4.507], [4.486, 0.744, 5.345], [5.157, 9.553, 1.461], [1.684, 7.663, 0.309], [0.691, 7.632, 2.92], [0.255, 6.585, 7.16], [0.909, 9.684, 9.805], [8.384, 5.724, 9.166], [2.327, 4.841, 5.127], [9.939, 2.203, 3.067], [2.975, 1.913, 0.798], [10.204, 2.221, 8.675], [3.438, 9.49, 10.788], [8.701, 3.576, 4.615], [7.957, 10.032, 8.329], [6.982, 9.43, 2.972], [6.267, 5.097, 4.027], [4.907, 2.797, 7.602], [5.631, 6.665, 2.322], [4.936, 3.87, 2.445], [7.523, 4.524, 0.07], [9.869, 4.41, 6.832], [5.52, 0.372, 2.977], [7.401, 7.167, 3.755], [9.342, 9.283, 10.882], [9.836, 8.402, 7.404], [1.614, 4.52, 7.368], [3.629, 2.272, 9.529], [7.448, 1.885, 0.432], [4.22, 8.685, 6.537], [6.321, 4.595, 8.957], [9.782, 3.168, 0.172], [1.949, 0.062, 5.494], [9.494, 1.864, 6.457], [6.212, 8.519, 9.547], [3.873, 5.536, 1.154], [5.868, 2.772, 4.269], [8.163, 3.537, 2.34], [2.967, 8.95, 2.154], [1.218, 1.889, 2.398], [10.416, 0.695, 10.828], [0.671, 3.428, 4.173], [8.595, 10.013, 5.79], [9.164, 8.614, 3.123], [7.087, 0.692, 5.061], [5.374, 10.293, 7.86], [2.928, 1.521, 7.392], [7.383, 3.429, 6.845], [10.696, 5.196, 9.267], [9.831, 7.004, 10.552], [6.438, 0.121, 10.207], [10.267, 0.033, 7.695], [7.042, 2.073, 9.027], [2.655, 8.117, 8.661], [7.641, 7.652, 0.309], [2.717, 2.534, 4.943], [1.662, 8.738, 6.233], [5.381, 6.898, 0.002], [6.279, 9.507, 5.8]], "Si": [[8.26, 3.256, 0.749], [1.461, 8.435, 1.744], [0.116, 5.075, 7.686], [9.168, 9.849, 7.292], [10.762, 10.082, 0.016], [6.49, 9.996, 8.998], [3.014, 1.209, 5.8], [10.695, 2.156, 10.224], [10.53, 8.321, 3.934], [8.855, 3.337, 6.191], [5.705, 1.181, 4.37], [6.388, 3.228, 8.089], [2.185, 8.702, 10.07], [2.86, 8.0, 7.062]]}}, "run_times": ["melt and quench on the learned potential PET-MAD-S 1.6 (with VASP's single points, to correct its pressure), 6 runs (102 atoms): 6,067 to 10,368 s each on 4 vCPUs (AMD EPYC).", "r²SCAN+rVV10 relaxation in VASP, 6 runs (102 atoms): 245 to 566 s each on 16 vCPUs (AMD EPYC, Intel Xeon).", "r²SCAN response to a field in VASP, 4 runs (102 atoms): 798 to 1,749 s each on 16 vCPUs (AMD EPYC, Intel Xeon).", "r²SCAN response to a field in VASP (again, by damped steps, as the Born charges had missed their sum rule), 2 runs (102 atoms): 1,134 to 2,321 s each on 16 vCPUs (AMD EPYC).", "r²SCAN+rVV10 force constants in VASP, 4 runs (102 atoms): 240 to 731 s each on 16 vCPUs (AMD EPYC, Intel Xeon).", "r²SCAN+rVV10 elastic constants in VASP, 6 runs (102 atoms): 627 to 1,290 s each on 16 vCPUs (AMD EPYC, Intel Xeon).", "HSE06 levels in VASP, 4 runs (102 atoms): 131 to 182 s each on 16 vCPUs (Intel Xeon).", "r²SCAN optical spectrum in VASP, 4 runs (102 atoms): 382 to 547 s each on 16 vCPUs (AMD EPYC, Intel Xeon)."]}